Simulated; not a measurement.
{"formula": "Ba3MgMo2O9", "space_group": "C2", "property": "relaxed structure and formation energy", "method": {"name": "r²SCAN+U (U = 2.7 eV on Mo)", "program": "dft", "known_error": "On oxides and halides with a U in our tests, it missed measured formation enthalpies by 0.03 eV per atom and volumes by 1% on average. Its competing phases and elements may have used any of our builds. Put on one zero, their energies agreed within 0.13 meV per atom in nine of ten, but about one magnetic run in fifty ended in another state."}, "notes": ["A learned potential took the relaxation's first steps, and DFT finished it. No distortion of lower symmetry was looked for, except any that an order of spins or orbitals brings, so the crystal may be unstable against one.", "The hull is built from a list of measured and predicted phases of these elements, in the same method. Most of those were relaxed by a learned potential and then loosely by DFT, which in a few left the potential's cell as it was.", "The energies of the metals with a U, and of O₂, F₂ and Cl₂, each have a shift that is fitted to measured formation enthalpies.", "A label such as Ba1 counts that element's sites, in the structure's order.", "The formation energy is relative to bcc Ba, hcp Mg, Mo's fitted energy and O₂'s fitted energy.", "Its gap is called direct or indirect in the zone of the magnetic cell, which is twice as large as the crystal's primitive cell and folds its bands.", "The gap in r²SCAN+U may be too narrow, but a U on Mo or W can also open a gap in a crystal that is really a metal.", "r²SCAN+U can choose the wrong magnetic order, or give one to a crystal that really has none.", "A U can give moments to a compound with one d electron that really has none, as it does the metal SrVO₃, and VO₂, whose ions really pair.", "With a U, an order of the d orbitals can distort a crystal far more than it really does."], "caution": "Some of these results are doubtful; see the notes after them.", "values": {"formation_energy_eV_per_atom": -2.779, "energy_above_hull_meV_per_atom": 12, "band_gap_eV": 0.85, "gap_is_direct": false, "least_direct_gap_eV": 0.88, "density_g_per_cm3": 6.34, "volume_Å3_per_atom": 13.48, "magnetic_order": "antiferromagnetic", "kind_of_order_is_decided_in_this_method": true, "net_moment_μB_per_formula_unit": 0.0, "dimensions_of_bonding": 3, "is_polar": true, "nearest_neighbours_Å": {"Mo–O": 1.88, "Mg–O": 2.07, "Ba–O": 2.81}, "neighbours": {"Ba1 and Ba2": "12 O at 2.81 to 3.00 Å [BaO₁₂ cuboctahedron]", "Mg": "6 O (2 at 2.07, 2 at 2.13 and 2 at 2.15 Å) [MgO₆ octahedron]", "Mo": "6 O at 1.88 to 2.19 Å [MoO₆ octahedron, uneven bonds, angles 86 to 94°]", "O1": "2 Mo at 2.09 Å (179° apart) and 4 Ba (1 at 2.85, 1 at 2.87 and 2 at 2.88 Å)", "O2, O3 and O4": "1 Mo at 1.88 to 1.96 Å, 1 Mg at 2.07 to 2.15 Å and 4 Ba at 2.84 to 2.92 Å", "O5": "2 Mo at 1.94 and 2.19 Å (174° apart) and 4 Ba at 2.81 to 3.00 Å"}, "shortest_distances_of_other_pairs_Å": {"Ba–Mo": 3.45, "Ba–Mg": 3.49, "Mg–Mo": 3.99}, "lowest_mixture_of_other_formulas": [{"formula": "Ba2MgMoO6", "space_group": "Fm-3m", "share_of_atoms": 0.667, "formation_energy_eV_per_atom": -2.865, "structure_is_from": "the Materials Project"}, {"formula": "BaMoO3", "space_group": "P4/mmm", "share_of_atoms": 0.333, "formation_energy_eV_per_atom": -2.641, "structure_is_by_analogy": true}], "energy_above_that_mixture_meV_per_atom": 12}, "structure": {"cell": {"a": 10.031, "b": 5.716, "c": 7.052, "beta": 90.93}, "sites": [["Ba", "2a", 0, 0, 0], ["Ba", "4c", 0.1665, 0.4946, 0.3361], ["Mg", "2b", 0, 0.9993, 0.5], ["Mo", "4c", 0.1658, 0.4945, 0.8248], ["O", "2a", 0, 0.4987, 0], ["O", "4c", 0.0862, 0.2519, 0.6735], ["O", "4c", 0.0877, 0.736, 0.681], ["O", "4c", 0.1726, 0.9913, 0.3285], ["O", "4c", 0.247, 0.2735, 0.0012]], "relaxed_in": "r²SCAN+U (U = 2.7 eV on Mo)", "before_relaxation": {"source": "a calculated one from the Alexandria database", "space_group": "P-3m1", "cell": {"a": 5.861, "c": 7.073}, "sites": [["Ba", "1a", 0, 0, 0], ["Ba", "2d", "1/3", "2/3", 0.3335], ["Mg", "1b", 0, 0, 0.5], ["Mo", "2d", "1/3", "2/3", 0.8243], ["O", "3e", 0.5, 0, 0], ["O", "6i", 0.1711, 0.8289, 0.6768]]}}, "notes_on_the_results": {"notes": ["The crystal's relaxation began in space group P-3m1 with 15 atoms in the primitive cell, and didn't keep that symmetry.", "Through its 12 O, Ba1 shares faces with 6 Ba, 2 Mg and 6 Mo, and corners with 12 Ba. Through its 12 O, Ba2 shares faces with 6 Ba, 3 Mg and 5 Mo, and corners with 12 Ba. Through its 6 O, Mg shares faces with 8 Ba, and corners with 6 Mo. Through its 6 O, Mo shares faces with 8 Ba, and corners with 3 Mg and 3 Mo (Mo–O–Mo 174 to 179°).", "No other structure of this formula was found to lie lower.", "Occupations of the d shells' natural orbitals, out of 1 for each spin, with U = 2.7 eV on Mo: Mo, majority 0.96, 0.40, 0.39, 0.36, 0.35 and minority 0.38, 0.36, 0.32, 0.31, 0.25.", "The electrons with a U may settle in several states, and this is the lowest that a search found in this cell. The orbitals with a U have less symmetry than the starting structure, and the atoms were free to follow."]}, "run_times": {"relaxation_and_ground_state": ["The learned potential PET-MAD, first guess at the structure, which DFT may not use (15 atoms): 10 s on 4 vCPUs (Intel Xeon).", "r²SCAN+U single point, 10 runs: from 13 s to 45 s (both of those: 15 atoms, 4×4×4 k-mesh, spin-polarised) on 4 vCPUs (AMD EPYC), summing to 4.2 min.", "r²SCAN+U single point, 12 runs (spin-polarised): from 15 s (15 atoms, 100 k-points, light settings) to 74 s (15 atoms, 256 k-points) on 16 vCPUs (AMD EPYC), summing to 6.0 min.", "r²SCAN+U search for the lowest filling of the orbitals, 3 runs (spin-polarised, light settings): from 24 s (30 atoms, 8 k-points) to 4.2 min (15 atoms, 18 k-points) on 4 vCPUs (AMD EPYC), summing to 6.8 min.", "r²SCAN+U relaxation, 5 runs (spin-polarised): from 35 s (15 atoms, 90 k-points, 7 steps) to 96 s (30 atoms, 120 k-points, 6 steps) on 16 vCPUs (AMD EPYC), summing to 5.2 min.", "r²SCAN+U single point with band energies, 3 runs (30 atoms, 120 k-points, spin-polarised): from 58 s (bands at 20 k-points) to 2.9 min (bands at 117 k-points) on 16 vCPUs (AMD EPYC), summing to 5.1 min.", "Together these used 5.1 vCPU-hours."]}}